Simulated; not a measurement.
{"formula": "La2RhBi4", "space_group": "P-4m2", "property": "orbital make-up of the electronic states", "method": {"name": "r²SCAN+rVV10, with Löwdin's projections of the states", "program": "our DFT code", "known_error": "In our tests on 61 crystals, our DFT code and VASP agreed within 0.05 eV on a centre and 1 point on a share nine times in ten, but another choice of orbitals often changes a share by 10 to 60% of itself, and typically moves a centre by 0.1 eV, or by 0.3 for an early metal's d and 0.7 for a metal's p."}, "notes": ["Our DFT code projects the states on free atoms' orbitals, made orthogonal by Löwdin's method, and our own script averages over energy, so counts and shares are approximate.", "A shell's centre is the mean energy of the middle 80% of its filled states, over all its element's atoms, and its marks are the means around their 10% and 90% points. Its count includes its share of the bonds, so a formally empty shell has one too.", "Energies are from the Fermi level, and states are counted down to −12 eV, or −17 for La 5d, Bi 6s and Bi 6p. A shell may have gaps between its marks, so its centre is a mean and needn't be a level. Weight in a distant band can pull a mark far out, and the centre too.", "Densities of states are of both spins, and are converged to about 5%, except beside narrow peaks and in dips. Those at the Fermi level are averaged over about 0.1 eV, so beside a steep edge they take in its tail.", "The rest of the states lies in shells that aren't named, such as most elements' outer s, or in no orbital, as between the atoms. Most metals' empty p shells aren't projected on, so their neighbours' counts and shares take in part of that weight.", "The d shell of La is wide enough to take in part of the neighbours' states, so its weight in the filled states and at the Fermi level can be too high.", "The f shell of La is empty in the free atom, so its count is mixed in from other states, and its weight in the filled states and at the Fermi level depends much on the projection.", "These states are calculated without spin–orbit coupling, which would split Bi 6p."], "structure": {"cell": {"a": 4.63, "c": 9.824}, "sites": [["La", "2g", 0, 0.5, 0.2291], ["Rh", "1a", 0, 0, 0], ["Bi", "1c", 0.5, 0.5, 0.5], ["Bi", "1d", 0, 0, 0.5], ["Bi", "2g", 0, 0.5, 0.8638]], "relaxed_in": "r²SCAN+rVV10", "starting_structure": "a calculated one, made by putting other elements into a structure from the Materials Project or the Crystallography Open Database and relaxing it with the learned potential PET-OMat"}, "values": {"filled_shells": {"La 5d": {"electrons_per_atom": 2.1, "centre_eV": null, "lower_mark_eV": null, "upper_mark_eV": -0.4}, "La 4f": {"electrons_per_atom": 0.2, "centre_eV": -1.34, "lower_mark_eV": -4.3, "upper_mark_eV": -0.2}, "Rh 4d": {"electrons_per_atom": 8.4, "centre_eV": -2.27, "lower_mark_eV": -3.5, "upper_mark_eV": -0.7}, "Bi 6s": {"electrons_per_atom": 1.7, "centre_eV": -10.66, "lower_mark_eV": -11.7, "upper_mark_eV": -7.7}, "Bi 6p": {"electrons_per_atom": 3.3, "centre_eV": -2.24, "lower_mark_eV": -4.1, "upper_mark_eV": -0.5}}, "states_at_the_fermi_level_per_eV_per_atom": 0.82, "mean_states_per_eV_per_atom_in_ranges_from_the_fermi_level": {"−1.5 to 0 eV": 0.85, "−0.3 to 0 eV": 0.72, "0 to 0.3 eV": 0.58, "0 to 1.5 eV": 0.44}, "shares_at_the_fermi_level_percent": {"Bi 6p": 44, "La 5d": 24, "Rh 4d": 24, "La 4f": 4, "Bi 6s": 2, "the rest": 3}, "states_at_the_fermi_level_per_eV_per_atom_of_its_element": {"La 5d": 0.68, "La 4f": 0.11, "Rh 4d": 1.36, "Bi 6s": 0.022, "Bi 6p": 0.64}}, "ground_state": {"method": "r²SCAN+rVV10", "program": "our DFT code", "energy_above_hull_meV_per_atom": 80, "magnetic_order": "none"}, "notes_on_the_results": {"notes": ["Part of La 5d lies far down, among the s bands, which pull its lower mark down to −7.8 eV, and can pull its centre too, which comes out at −2.06 eV, so neither is given as a value.", "Within 1.5 eV of the Fermi level the density of states, per eV and atom and averaged over about 0.1 eV, is highest (1.20) at −0.70 eV. Within 1.5 eV of the Fermi level it is lowest (0.30) at the upper end of that range."]}, "run_times": {"this_property": ["Our DFT code, r²SCAN+rVV10 single point with density of states (7 atoms, 256 k-points, 1,372-point k-mesh for the density of states): 30 s on 16 vCPUs (AMD EPYC)."]}}